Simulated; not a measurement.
{"formula": "K4ScNp3O12", "space_group": "C2/m", "property": "magnetic ground state among collinear orders", "method": {"name": "r²SCAN+U (U = 1 eV on Np)", "program": "dft", "known_error": "Our tests don't give its error for the magnetic order of a compound of Np or Pu, and it can choose the wrong order, or give one to a crystal that really has none."}, "notes": ["The moments are spins alone, and a site's is that within a sphere whose radius is about 0.4 of its atom's shortest bond.", "A label such as Np3 counts that element's sites, in the structure's order.", "The values with spin–orbit coupling rest on a further run, with no atom moved and the spins started along c. All the others leave it out. A small change in an actinide's spin doesn't show that the coupling matters little.", "The moments on neptunium are the spins alone, without the orbital moment, which opposes the spin and is usually as large or larger. The real moments on neptunium, and their order, may be quite different, or they may vanish.", "With spin–orbit coupling a gap in r²SCAN+U is usually too narrow, so it needn't be nearer the real one than the gap without.", "With a U, an order of the f orbitals can distort a crystal far more than it really does."], "caution": "Some of these results are doubtful; see the notes after them.", "structure": {"cell": {"a": 11.88, "b": 8.432, "c": 8.41, "beta": 134.84}, "sites": [["K", "4e", 0.25, 0.25, 0], ["K", "4f", 0.25, 0.25, 0.5], ["Sc", "2a", 0, 0, 0], ["Np", "2b", 0, 0.5, 0], ["Np", "2c", 0, 0, 0.5], ["Np", "2d", 0, 0.5, 0.5], ["O", "4g", 0, 0.2575, 0], ["O", "4h", 0, 0.2608, 0.5], ["O", "4i", 0.0009, 0, 0.2616], ["O", "4i", 0.2569, 0, 0.2549], ["O", "4i", 0.2583, 0, 0.7637], ["O", "4i", 0.496, 0, 0.7472]], "relaxed_in": "r²SCAN+U (U = 1 eV on Np)", "starting_structure": "a calculated one from the Alexandria database"}, "values": {"magnetic_order": "ferrimagnetic", "kind_of_order_is_decided_in_this_method": false, "net_moment_μB_per_formula_unit": 2.0, "magnetisation_T": 0.078, "site_moments_μB": {"Np3": 1.05, "Np2": 1.74, "Np1": -1.03, "O2": -0.05, "O4": -0.05, "O3": -0.09, "O1": 0.05}, "with_spin_orbit": {"sizes_of_spin_moments_μB": {"Np": {"from": 0.94, "to": 1.62}}, "net_spin_moment_μB_per_formula_unit": 1.9}, "without_it_on_the_same_k_points": {"sizes_of_spin_moments_μB": {"Np": {"from": 1.03, "to": 1.74}}, "net_spin_moment_μB_per_formula_unit": 2.0}, "list_of_orders": [{"order": "spins opposed in 2/3 of the Np–Np pairs at 4.21 Å and half at 5.96 Å", "energy_meV_per_magnetic_atom": -5.1}, {"order": "the ground state's order (spins opposed in 2/3 of the Np–Np pairs at 4.21 Å and 2/3 at 5.96 Å)", "energy_meV_per_magnetic_atom": -5.0}, {"order": "spins opposed in 1/3 of the Np–Np pairs at 4.21 Å and 2/3 at 5.96 Å", "energy_meV_per_magnetic_atom": -4.8}, {"order": "spins opposed in all of the Np–Np pairs at 4.21 Å and none at 5.96 Å", "energy_meV_per_magnetic_atom": -4.3}, {"order": "parallel spins", "energy_meV_per_magnetic_atom": 0}]}, "ground_state": {"method": "r²SCAN+U", "program": "dft", "energy_above_hull_meV_per_atom": 20}, "notes_on_the_results": {"notes": ["By their coarse meshes of k-points, the list's energies can be several meV off.", "The crystal's structure is within 0.1 Å of space group I4/mmm.", "The crystal's relaxation began in space group Im-3m with 20 atoms in the primitive cell, and didn't keep that symmetry.", "The magnetic order is undecided, since the lowest states are too close to rank with confidence. One of them has opposed spins and no net moment, and the values are for another. Spins are opposed in all of the Np1–Np3 pairs at 4.20 Å and in all of the Np1–Np2 pairs at 4.21 Å. The pairs that O bridges at over 140° are Np–O–Np at 4.21 Å (178 to 179°), 2/3 opposed.", "This is the lowest state found from 11 collinear starts. The list's distances and energies, per Np, are from rougher runs with fewer k-points, on the structure relaxed from parallel spins. With the two compared states relaxed and with the full k-points, this state lies 5.7 meV per Np below parallel spins. The order that is lowest in the list ends 0.3 meV per Np above this one. The list leaves out further states, from +0.7 up.", "The electrons with a U may settle in several states, and this is the lowest that a search found in this cell. The orbitals with a U have less symmetry than the starting structure, and the atoms were free to follow. A run that starts from free atoms' orbitals, with high parallel spins, ends instead in a metal. That lies 4 meV per atom above the lowest state that a search of the orbitals finds, with both on a starting guess that a learned potential had relaxed and DFT hadn't."]}}